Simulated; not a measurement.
{"formula": "CdInSbTe", "space_group": "R3m", "property": "Seebeck coefficient against doping and temperature", "of": {"carriers": "electrons"}, "method": {"name": "Boltzmann equation at a constant relaxation time, on HSE06's bands with spin–orbit coupling, as our own script fitted them to its levels and r²SCAN's", "program": "The DFT code and BoltzTraP2 26.3.1", "known_error": "In our tests on 16 doped crystals with gaps under 1 eV in r²SCAN, it missed 66 measured coefficients by 20 μV/K in the median, and nine in ten by under 70."}, "notes": ["BoltzTraP2 interpolated the bands from 142 k-points that symmetry leaves distinct, and misses further points near the edges by about 1 meV.", "The undoped values hang on the gap, and the coefficient above all on the assumption that electrons and holes have the same relaxation time. At 300 and 600 K they hold only for a perfect crystal, since a real one's defects can outnumber so few carriers. At 300 K the coefficient can be tens of μV/K off, since the sums count no state over 18 kT from the Fermi level.", "Each mass is that of one parabolic band with as many electrons and the same conductivity or Seebeck coefficient. Those are of the electrons alone, and count the undoped crystal's own among them.", "The values without an axis are for grains of all orientations side by side.", "While one sign of carrier conducts, the coefficient depends on how the relaxation time changes with energy, and not on its length. The second set of values has scattering in proportion to the density of states, which in doped crystals missed measurements by more, nearly always falling short, and sometimes had the wrong sign.", "Doping only moves the Fermi level in the static crystal's bands, which is crude at 10²¹ per cm³. Phonon drag and polarons are left out, and whether the crystal can be so doped or so heated isn't calculated.", "The remaining notes are on the crystal's structure and ground state.", "The ground state's two gaps alone don't show whether spin–orbit coupling has inverted the bands.", "Without spin–orbit coupling, a narrow gap in r²SCAN+rVV10 of a compound of Sb, Te, Hg or Tl can be too wide as well as too narrow.", "With spin–orbit coupling a gap in r²SCAN+rVV10 is usually too narrow, unless the bands are inverted, so it needn't be nearer the real one than the gap without."], "caution": "Some of these results are doubtful; see the notes after them.", "structure": {"cell": {"a": 4.605, "c": 22.666}, "sites": [["Cd", "3a", 0, 0, 0], ["In", "3a", 0, 0, 0.4961], ["Sb", "3a", 0, 0, 0.123], ["Te", "3a", 0, 0, 0.6217]], "relaxed_in": "r²SCAN+rVV10", "starting_structure": "a calculated one, made by putting other elements into a structure from the Materials Project or the Crystallography Open Database and relaxing it with the learned potential PET-OMat"}, "values": {"net_doping_per_cm3": [1e+18, 1e+19, 1e+20, 1e+21], "seebeck_coefficient_microvolt_per_K": {"300 K": [-131, -41, null, null], "600 K": [-215, -82, null, null], "900 K": [-263, -125, null, null]}, "seebeck_coefficient_with_scattering_by_density_of_states_microvolt_per_K": {"300 K": [-82, -8, null, null], "600 K": [-149, -23, null, null], "900 K": [-195, -45, null, null]}, "seebeck_coefficient_by_axis_microvolt_per_K": {"a": {"300 K": [-131, -42, null, null], "600 K": [-216, -84, null, null], "900 K": [-265, -128, null, null]}, "c": {"300 K": [-129, -39, null, null], "600 K": [-211, -77, null, null], "900 K": [-259, -115, null, null]}}, "conductivity_over_relaxation_time_1e18_per_ohm_m_s": {"300 K": [0.48, 3.3, null, null], "600 K": [0.42, 3.1, null, null], "900 K": [0.39, 2.9, null, null]}, "conductivity_over_relaxation_time_by_axis_1e18_per_ohm_m_s": {"a": {"300 K": [0.54, 3.7, null, null], "600 K": [0.48, 3.6, null, null], "900 K": [0.44, 3.3, null, null]}, "c": {"300 K": [0.37, 2.4, null, null], "600 K": [0.32, 2.3, null, null], "900 K": [0.29, 2.0, null, null]}}, "undoped_seebeck_coefficient_microvolt_per_K": {"300 K": -596, "600 K": -339, "900 K": -231}, "undoped_seebeck_coefficient_with_scattering_by_density_of_states_microvolt_per_K": {"300 K": -920, "600 K": -468, "900 K": -308}, "undoped_seebeck_coefficient_by_axis_microvolt_per_K": {"a": {"300 K": -517, "600 K": -317, "900 K": -222}, "c": {"300 K": -866, "600 K": -412, "900 K": -260}}, "undoped_conductivity_over_relaxation_time_1e18_per_ohm_m_s": {"300 K": 1.5e-05, "600 K": 0.0097, "900 K": 0.11}, "undoped_conductivity_over_relaxation_time_by_axis_1e18_per_ohm_m_s": {"a": {"300 K": 1.8e-05, "600 K": 0.011, "900 K": 0.12}, "c": {"300 K": 1e-05, "600 K": 0.0069, "900 K": 0.078}}, "undoped_carriers_of_each_sign_per_cm3": {"300 K": 23000000000000.0, "600 K": 1.8e+16, "900 K": 2.4e+17}, "fermi_level_above_the_conduction_band_bottom_eV": {"300 K": [0.06, 0.26, null, null], "600 K": [0.02, 0.24, null, null], "900 K": [-0.04, 0.21, null, null]}, "conductivity_mass_in_electron_masses": {"300 K": [0.058, 0.086, null, null], "600 K": [0.066, 0.09, null, null], "900 K": [0.077, 0.097, null, null]}, "seebeck_mass_in_electron_masses": {"300 K": [0.05, 0.064, null, null], "600 K": [0.055, 0.067, null, null], "900 K": [0.061, 0.074, null, null]}, "highest_power_factor_over_relaxation_time_1e10_W_per_m_K2_s": {"300 K": 0.83, "600 K": 2.4, "900 K": 7.4}, "doping_at_that_power_factor_per_cm3": {"300 K": 9e+17, "600 K": 4e+19, "900 K": 5e+19}, "seebeck_coefficient_at_that_power_factor_microvolt_per_K": {"300 K": -138, "600 K": -51, "900 K": -87}, "with_a_coefficient_of_at_least_100_microvolt_per_K": {"highest_power_factor_over_relaxation_time_1e10_W_per_m_K2_s": {"600 K": 2.3, "900 K": 4.8}, "doping_at_that_power_factor_per_cm3": {"600 K": 4e+18, "900 K": 2e+19}, "seebeck_coefficient_at_that_power_factor_microvolt_per_K": {"600 K": -130, "900 K": -101}}, "gap_of_these_bands_eV": 0.55}, "ground_state": {"method": "r²SCAN+rVV10", "program": "dft", "energy_above_hull_meV_per_atom": 17, "magnetic_order": "none"}, "notes_on_the_results": {"notes": ["The bands are r²SCAN's, corrected by a fit to HSE06's own levels at 49 k-points. Near the edges the fit misses a point that is left out of it by about 1 meV, on average.", "The bands have a gap of 0.55 eV, against a gap of 0.31 eV in r²SCAN with spin–orbit coupling.", "Within 0.3 eV of their bottom, the conduction bands have minima at Γ (one valley).", "The undoped crystal's own electrons and holes change the coefficient by 10 μV/K or more up to 10¹⁸ per cm³ at 900 K, and the second set's often at heavier doping and lower temperature too. Those values hang on the gap, and on giving electrons and holes the same relaxation time.", "A null Seebeck coefficient at one doping is where the Fermi level would lie over 0.5 eV beyond the gap, which wasn't calculated.", "The highest power factor is sought among the dopings of 10¹⁷ to 10²¹ per cm³ that give the coefficient the carriers' own sign, and leave the Fermi level within 0.5 eV of the gap. At 600 and 900 K it is still rising at one of those limits. At 600 and 900 K its coefficient is under 100 μV/K in size, so the carriers' own conduction of heat would leave a poor thermoelectric."]}, "run_times": {"this_property": ["r²SCAN single point, 2 runs (4 atoms): 4 s (64 k-points) and 8 s (256 k-points) on 4 vCPUs (Intel Xeon 6975P-C).", "r²SCAN single point with band energies, 2 runs (4 atoms, 196 k-points): 5 s (bands at 3 k-points) and 24 s (bands at 98 k-points) on 4 vCPUs.", "r²SCAN+SOC single point with band energies, 3 runs (4 atoms, 196 k-points): from 20 s (bands at 8 k-points) to 29 s (bands at 35 k-points) on 4 vCPUs, summing to 76 s.", "r²SCAN+SOC single point with band energies, 2 runs (4 atoms, 196 k-points): 12 s (bands at 48 k-points) and 14 s (bands at 73 k-points) on 16 vCPUs (AMD EPYC).", "Gaussian-process model of a hybrid's correction to the bands, 3 runs: 1 to 2 s each on 4 vCPUs (AMD EPYC), summing to 5 s.", "HSE06+SOC single point with band energies, 2 runs (4 atoms, 49 k-points, light settings): 82 s (bands at 18 k-points) and 1.9 min (bands at 23 k-points) on 16 vCPUs (AMD EPYC).", "BoltzTraP2, band interpolation and Boltzmann transport (4 atoms, 12 bands, 142 irreducible k-points): 14 s on 4 vCPUs (AMD EPYC).", "BoltzTraP2, band interpolation and search for valleys (4 atoms, 12 bands, 142 irreducible k-points): 12 s on 4 vCPUs (AMD EPYC).", "Together these used 69 vCPU-minutes."]}}